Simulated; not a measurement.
{"formula": "SrPdWO6", "space_group": "P312", "property": "piezoelectric response", "method": {"name": "r²SCAN, from the Berry phases and stresses of strained cells, the Born charges and the vibrations at Γ, at 0 K", "program": "dft", "known_error": "In our tests of r²SCAN on three crystals like wurtzite, d₃₃ was 2 to 20% from the measured one, and a soft crystal's coefficients, or those whose electrons' and atoms' parts largely cancel, can be much further off."}, "notes": ["The coefficients are the independent ones of one domain, in Voigt's notation, with x along a and y in the plane of a and b. e is for a held strain, and d for a free crystal. Both change sign in the inverted crystal.", "The values leave out spin–orbit coupling.", "The remaining notes are on the crystal's structure and ground state.", "In our tests on compounds of Rh, Ir, Pd, Pt or Au with oxygen or a halogen, the gap in r²SCAN was typically 30 to 50% narrower than HSE06's, which may itself be too wide."], "values": {"largest_longitudinal_e_C_per_m2": 0.23, "largest_longitudinal_d_pC_per_N": 3.1, "largest_shear_d_pC_per_N": 7.8, "size_of_hydrostatic_d_pC_per_N": 0.0, "largest_longitudinal_g_mV_m_per_N": 20.6, "largest_thickness_coupling_k2_percent": 0.2, "largest_shear_thickness_coupling_k2_percent": 1.2, "largest_clamped_film_e31f_C_per_m2": 0.44, "largest_harvesting_figure_GPa": 1.3, "e_C_per_m2": {"e14": -0.18, "e22": -0.23}, "d_pC_per_N": {"d14": -6.5, "d22": -3.1}, "elastic_constants_GPa": {"C11": 208, "C12": 106, "C13": 66.2, "C33": 106, "C44": 40.4, "C15": -13.7}}, "structure": {"cell": {"a": 5.215, "c": 5.342}, "sites": [["Sr", "1a", 0, 0, 0], ["Pd", "1d", "1/3", "2/3", 0.5], ["W", "1f", "2/3", "1/3", 0.5], ["O", "6l", 0.3824, 0.0112, 0.702]], "relaxed_in": "r²SCAN", "starting_structure": "a calculated one from the Alexandria database"}, "ground_state": {"method": "r²SCAN", "program": "dft", "energy_above_hull_meV_per_atom": 86, "magnetic_order": "none"}, "notes_on_the_results": {"notes": ["The longitudinal e is largest in size along the lattice's [1 −1 0], at −0.23 C/m². Of that, +0.25 comes from the electrons with the atoms held, and −0.48 from the atoms' shifts, to which the vibration at 480 cm⁻¹ (79% O and 19% Pd, by kinetic energy) gives −0.25.", "A plate's most nearly longitudinal thickness vibration has a coupling k² of up to 0.2%, with the plate's normal along the lattice's [1 −1 0]. Along it, the static permittivity with the cell held is 16.6, and the stiffness against stretching is 208 GPa. A shear thickness vibration's k² is up to 1.2%, with the normal along (x, y, z) = (−0.87, 0.00, 0.50). Its motion is along (x, y, z) = (0.00, 1.00, 0.00), with an e of 0.25 C/m² in size and a stiffness at zero field of 36.8 GPa. The static permittivity along that normal is 15.7.", "In a film that its substrate holds in the plane, the transverse coefficient e₃₁,f, which is the charge on its faces for a stretch in the plane, is up to 0.44 C/m² in size, with the film's normal along the lattice's [1 −1 0]. With that normal, e₃₁,f is +0.44 C/m² for a stretch along (x, y, z) = (0.44, 0.77, −0.46), against −0.03 for one across that. Of the +0.44, −0.61 comes from the electrons with the atoms held, and +1.05 from the atoms' shifts, to which the vibration at 480 cm⁻¹ (79% O and 19% Pd, by kinetic energy) gives +0.61. The harvesting figure e₃₁,f²/ε is up to 1.3 GPa, with the normal along the lattice's [1 −1 0], where the film's relative permittivity is 16.7.", "In size, the largest longitudinal d is 3.1 pC/N, along the lattice's [1 −1 0]. The largest voltage coefficient g of a plate with electrodes on its faces, which is d over the free crystal's permittivity, both along its normal, is 20.6 mV m/N, along the lattice's [1 −1 0]. The largest shear coefficient of any cut is 7.8 pC/N in size, with the field along (x, y, z) = (0.93, 0.00, 0.37), and the shear in the plane normal to the field. The crystal isn't polar, so an equal pressure on all sides gives no polarisation."]}, "run_times": {"this_property": ["r²SCAN DFPT Γ-point phonons, permittivity and Born charges with their ground state (9 atoms, 5×5×5 k-mesh, further k-points of its own for the field's response): 22 s on 16 vCPUs (Intel Xeon).", "r²SCAN single point with Berry-phase polarisation, 5 runs (9 atoms, 5×5×5 k-mesh): 10 to 16 s each on 4 vCPUs (Intel Xeon), summing to 70 s.", "Together these used 11 vCPU-minutes."]}}